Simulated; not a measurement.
{"formula": "W5B21", "space_group": "P6_3/m", "property": "the elastic constants, and the bulk, shear and Young's moduli", "method": {"name": "small strains, starting from the crystal as relaxed in r²SCAN+D4", "program": "our DFT code", "run_in": "r²SCAN+D4", "as_run": ["Our DFT code strained the relaxed crystal, in r²SCAN+D4."], "by_quantity": ["elastic constant C₁₁, elastic constant C₁₂, elastic constant C₁₃, elastic constant C₃₃, elastic constant C₄₄, elastic constant C₆₆: r²SCAN+D4; in the model cell's axes, which needn't be the real crystal's"], "in_general": "The cell is strained slightly along each independent direction, its atoms are relaxed, and the elastic constants are read from the stresses, in the ground state's own method and magnetic order. The moduli are Hill's means for a dense polycrystal at 0 K. They say how a perfect crystal gives at first, and nothing of when it yields or breaks. Our DFT code, VASP or ABINIT gives the forces and stresses, and our own scripts fit the constants to them. Outside our DFT code they also relax the atoms, and they correct VASP's stress for its cutoff.", "caveats": ["The compound usually called WB₄ is really about WB₄.₂, with triangles of B in place of a third of the W on one site, at random. This is an ordered model of it. Stoichiometric WB₄, made under high pressure, is calculated apart."]}, "notes": ["Our DFT code strained the relaxed crystal, in r²SCAN+D4."], "structure": {"cell": {"a": 8.949, "c": 6.329}, "sites": [["W", "2a", 0, 0, 0.25], ["W", "2c", "1/3", "2/3", 0.25], ["W", "6h", -0.0017, 0.3353, 0.25], ["B", "6h", 0.5477, 0.3362, 0.25], ["B", "12i", 0.1107, 0.2226, 0.0019], ["B", "12i", 0.1109, 0.5539, -0.005], ["B", "12i", 0.2197, 0.4438, -0.0037]], "relaxed_in": "r²SCAN+D4", "starting_structure": "a guess, made by ordering the partly filled sites of the structure that Lech et al. measured in 2015"}, "values": {"bulk_modulus_in_GPa": 298, "shear_modulus_in_GPa": 261, "Young's_modulus_in_GPa": 606}, "notes_on_the_results": {"notes": ["Elastic constants in GPa (atoms relaxed under strains of about 2%, x along a and y in the plane of a and b): C₁₁ = 650, C₁₂ = 111, C₁₃ = 149, C₃₃ = 567, C₄₄ = 277.", "A polycrystal, by Hill's mean: bulk modulus 298 GPa, shear modulus 261 GPa, Young's modulus 606 GPa, Poisson's ratio 0.16.", "A scan of these strained cells with the program dftd4 found no sharp step in D4."]}, "run_times": {"this_calculation": ["Our DFT code, r²SCAN+D4 relaxation in a fixed cell for the elastic constants, 5 runs (52 atoms, 704 k-points): from 1.7 min (4 steps) to 19 min (7 steps) on 16 vCPUs (AMD EPYC), summing to 37 min.", "dftd4, D4 dispersion coefficients under strain (52 atoms): 2 s on 4 vCPUs (Intel Xeon).", "Together these used 9.9 vCPU-hours."]}}